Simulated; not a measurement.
{"formula": "Sr4Ir6O19", "space_group": "I23", "property": "effective masses", "method": {"name": "HSE06 without spin–orbit coupling or phonons, as the bare bands' conductivity masses, averaged over each edge's carriers at 300 K", "program": "dft"}, "notes": ["Holes at 300 K, from the DFT code's levels in HSE06, without spin–orbit coupling, which isn't set up here for magnets. The sums are on a k-mesh of 1,000 points, which is filled where there are carriers. HSE06's levels were found at 89 distinct points, and give a gap of 0.56 eV.", "Spin–orbit coupling on its heavy atoms can change the masses markedly.", "The remaining notes are on the crystal's structure and ground state.", "Without a U, r²SCAN can turn an insulating oxide or halide with moments into a metal.", "The magnetic orders were compared without spin–orbit coupling, which is strong on Ir, and can change which is lowest.", "r²SCAN can give a metal moments that are too large, or that the real one lacks, and can choose the wrong order."], "caution": "Some of these results are doubtful; see the notes after them.", "structure": {"cell": {"a": 9.273}, "sites": [["Sr", "8c", 0.1488, 0.1488, 0.1488], ["Ir", "12e", 0.1613, 0.5, 0], ["O", "2a", 0, 0, 0], ["O", "12d", 0.3595, 0, 0], ["O", "24f", -0.0039, 0.2918, 0.3397]], "relaxed_in": "r²SCAN", "starting_structure": "a calculated one from the Alexandria database"}, "values": {"electron_mass_mₑ": 0.96, "electron_density_of_states_mass_mₑ": 0.86, "effective_density_of_conduction_states_at_300_K_per_cm3": 2e+19, "hole_mass_mₑ": 2.8, "hole_density_of_states_mass_mₑ": 8.4, "effective_density_of_valence_states_at_300_K_per_cm3": 6.1e+20}, "ground_state": {"method": "r²SCAN", "program": "dft", "energy_above_hull_meV_per_atom": 0, "magnetic_order": "antiferromagnetic"}, "notes_on_the_results": {"notes": ["Electrons at 300 K, from the DFT code's levels in HSE06, without spin–orbit coupling, which isn't set up here for magnets. The sums are on a k-mesh of 1,000 points, which is filled where there are carriers. HSE06's levels were found at 34 distinct points, and give a gap of 0.56 eV.", "Over all their valleys, the conductivity mass is 0.96 mₑ in all directions. The density-of-states mass is 0.86 mₑ, and so the complexity factor is 0.8, which is that mass over the conductivity mass's harmonic mean in all three directions, both unrounded, to the power 3/2. Among the calculated states within 0.1 eV of the edge, the next band of its spin lies at least 0.16 eV higher at the same wavevector.", "The magnetic cell is twice as large as the crystal's primitive cell. That folds the bands, so the next band can be the same one, brought from another wavevector.", "In these bands the largest site moment is 0.78 μB, against r²SCAN's 0.51 μB. The masses are averaged over any magnetic domains, with the moments held in their order, which a real crystal may have lost at 300 K.", "The least direct gap is only 0.57 eV. Light masses often go nearly as that gap, and then share HSE06's error in it. Their mean at 300 K can be well above the mass at the edge itself.", "Over all their valleys, the conductivity mass is 2.78 mₑ in all directions. The density-of-states mass is 8.41 mₑ, and so the complexity factor is 5.3, which is that mass over the conductivity mass's harmonic mean in all three directions, both unrounded, to the power 3/2. Somewhere among the calculated states within 0.1 eV of the edge, the band meets the next of its spin.", "HSE06 can hold up moments and open a false gap in a compound of a 4d or 5d metal that is really a metal, as many ruthenates and molybdates are.", "The remaining notes are on the crystal's structure and ground state.", "Spin–orbit coupling takes the ground state's density of states at the Fermi level from 0.20 to 0.41 per eV per atom.", "By the formula's charges, its Ir has four 5d electrons, and in an octahedron spin–orbit coupling usually leaves such an ion with no moment (J = 0). So the real crystal may well have no moments on Ir, and no order of them. In our tests K₂OsBr₆ and Ba₂YIrO₆ kept their moments even with the coupling, though both are really non-magnetic (Warzanowski et al., doi:10.1103/PhysRevB.108.125120, 2023; and Hammerath et al., arXiv:1707.06027, 2017)."], "on_the_method": {"known_error": "We have no test on magnets or on so narrow a gap, and in our tests on 15 crystals without moments and with gaps over 1 eV, HSE06's electron masses were typically 10% from the measured ones, while holes' are less sure."}}, "run_times": {"this_property": ["HSE06 single point with band energies, 24 runs (58 atoms, 2×2×2 k-mesh, spin-polarised): from 90 s (bands at 1 k-point) to 4.7 min (bands at 8 k-points) on 32 vCPUs (AMD EPYC), summing to 73 min.", "PBEsol+U single point, 4 runs (58 atoms, 4 k-points, spin-polarised): 14 to 40 s each on 4 vCPUs (AMD EPYC), summing to 86 s.", "PBEsol+U search for the lowest filling of the orbitals (58 atoms, 4 k-points, spin-polarised, light settings): 3.9 min on 16 vCPUs (AMD EPYC).", "HSE06 single point with band energies (58 atoms, 2×2×2 k-mesh, bands at 3 k-points, spin-polarised): 7.0 min on 32 vCPUs (AMD EPYC).", "Together these used 44 vCPU-hours."]}}